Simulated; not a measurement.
{"material": "amorphous La₀.₉Ba₀.₁O₁.₄₅ on 4H-SiC", "family": "amorphous insulators on GaN and silicon carbide", "design": {"channel": "4H-SiC", "host": "La", "guest": "Ba", "share": 0.1, "nitrogen": 0}, "what": "one periodic stack of amorphous La₀.₉Ba₀.₁O₁.₄₅ and 4H-SiC(0001), with two interfaces", "formula": "Ba3La30C120H24O60Si120", "method": "Quenched from the melt with the learned potential PET-MAD, and partly relaxed in r²SCAN with the channel's inner planes held. The barriers use this stack's line-up, HSE06 edges for the channel, and dielectric-dependent PBE0 edges for the vibrating glass. The channel is two mirrored halves, whose backs are capped with hydrogen and face each other across a gap.", "check_against_measurements": {"summary": "Barriers for holes were compared with 18 photoemission values from three groups, mostly of simple oxides on GaN. A change of insulator within one group's values was 0.63 eV off, against 1.03 eV for predicting no change, but among the metal oxides alone it was hardly better than predicting no change. Barriers for electrons failed the same check (1.6 eV off, no better than no change), and oxynitrides, the interface's own dipole and the other properties are unchecked.", "properties": {"barrier for holes": {"bar": "missed, with an error in a change of 0.63 eV, where 0.5 was allowed and predicting no change gives 1.03", "least_change_taken_as_resolved": "0.65 eV"}}, "failed": {"barrier for electrons": "an error in a change of 1.63 eV, against a bar of 0.50 and 1.60 for predicting no change"}}, "known_limit": "Against 12 measured cases on GaN and SiC, ten of this method's conduction edges were within about 0.8 eV, as often high as low. MgO's was about 3 eV too low, and that of an oxide of Al and Ti 1.5 eV too high. So a change in the barrier for electrons between insulators was no better than predicting none.", "caveats": ["By our own rule, a cell is partly crystallised if its cations' strongest Bragg peak is over half a perfect crystal's. Glassy ones have 0.15 to 0.4 of it, and some lie between.", "The hybrid's gaps of these glasses can miss those of real films by about 2 eV either way. Silica's is 9.9 eV against a measured 8.9 (Afanas'ev and Stesmans, 2000), and MgO's barriers on GaN are 2.3 eV for holes and 0.1 for electrons, against a measured 1.2 and 2.8 (Supardan and colleagues, 2019)."], "caution": "Some of these results are doubtful; see the notes after them.", "quench_ps": 13.8, "partly_crystallised": false, "strongest_bragg_peak_of_the_cations": 0.471, "barriers_ev": {"electrons": -0.199, "holes": 2.01}, "r2scan_gap_at_one_k_point_ev": 1.015, "largest_force_left_ev_angstrom": 0.204, "structure_from_learned_potential": {"lattice_angstrom": [[9.228, 5.328, 0.0], [-9.228, 5.328, 0.0], [0.0, 0.0, 46.22]], "sites_fractional": [["Si", 0.0073, 0.5119, 0.5934], ["Si", 0.165, 0.8451, 0.5908], ["Si", 0.9908, 0.9931, 0.5933], ["Si", 0.166, 0.3346, 0.5961], ["Si", 0.3349, 0.6683, 0.5929], ["Si", 0.3454, 0.1724, 0.5929], ["Si", 0.5004, 0.4991, 0.5937], ["Si", 0.6661, 0.8299, 0.5946], ["Si", 0.494, 0.997, 0.5934], ["Si", 0.676, 0.3323, 0.593], ["Si", 0.8307, 0.6606, 0.592], ["Si", 0.8299, 0.1626, 0.5939], ["C", 0.1716, 0.6758, 0.5793], ["C", 0.3355, 0.0045, 0.5781], ["C", 0.1671, 0.1652, 0.5824], ["C", 0.3318, 0.4983, 0.5804], ["C", 0.5018, 0.8334, 0.5801], ["C", 0.5083, 0.3375, 0.5795], ["C", 0.6655, 0.6655, 0.5797], ["C", 0.8299, 0.9979, 0.5796], ["C", 0.6645, 0.1619, 0.5796], ["C", 0.8373, 0.4998, 0.5787], ["C", 0.9933, 0.831, 0.5783], ["C", 0.9998, 0.3355, 0.5816], ["Si", 0.1675, 0.6682, 0.5384], ["Si", 0.3342, 0.0011, 0.5379], ["Si", 0.1666, 0.1666, 0.5395], ["Si", 0.3327, 0.4993, 0.539], ["Si", 0.5007, 0.8335, 0.5388], ["Si", 0.5017, 0.3342, 0.5386], ["Si", 0.6661, 0.6666, 0.5387], ["Si", 0.8322, 0.9993, 0.5386], ["Si", 0.6661, 0.1656, 0.5387], ["Si", 0.834, 0.4997, 0.5382], ["Si", 0.9984, 0.8329, 0.5379], ["Si", 0.0001, 0.3338, 0.5394], ["C", 0.1667, 0.5, 0.5249], ["C", 0.3333, 0.8333, 0.5249], ["C", 0.1667, 1.0, 0.5249], ["C", 0.3333, 0.3333, 0.5249], ["C", 0.5, 0.6667, 0.5249], ["C", 0.5, 0.1667, 0.5249], ["C", 0.6667, 0.5, 0.5249], ["C", 0.8333, 0.8333, 0.5249], ["C", 0.6667, 1.0, 0.5249], ["C", 0.8333, 0.3333, 0.5249], ["C", 0.0, 0.6667, 0.5249], ["C", 0.0, 0.1667, 0.5249], ["Si", 0.1667, 0.5, 0.484], ["Si", 0.3333, 0.8333, 0.484], ["Si", 0.1667, 1.0, 0.484], ["Si", 0.3333, 0.3333, 0.484], ["Si", 0.5, 0.6667, 0.484], ["Si", 0.5, 0.1667, 0.484], ["Si", 0.6667, 0.5, 0.484], ["Si", 0.8333, 0.8333, 0.484], ["Si", 0.6667, 1.0, 0.484], ["Si", 0.8333, 0.3333, 0.484], ["Si", 0.0, 0.6667, 0.484], ["Si", 0.0, 0.1667, 0.484], ["C", 0.1667, 0.6667, 0.4703], ["C", 0.3333, 0.0, 0.4703], ["C", 0.1667, 0.1667, 0.4703], ["C", 0.3333, 0.5, 0.4703], ["C", 0.5, 0.8333, 0.4703], ["C", 0.5, 0.3333, 0.4703], ["C", 0.6667, 0.6667, 0.4703], ["C", 0.8333, 0.0, 0.4703], ["C", 0.6667, 0.1667, 0.4703], ["C", 0.8333, 0.5, 0.4703], ["C", 0.0, 0.8333, 0.4703], ["C", 0.0, 0.3333, 0.4703], ["Si", 0.1667, 0.6667, 0.4295], ["Si", 0.3333, 0.0, 0.4295], ["Si", 0.1667, 0.1667, 0.4295], ["Si", 0.3333, 0.5, 0.4295], ["Si", 0.5, 0.8333, 0.4295], ["Si", 0.5, 0.3333, 0.4295], ["Si", 0.6667, 0.6667, 0.4295], ["Si", 0.8333, 0.0, 0.4295], ["Si", 0.6667, 0.1667, 0.4295], ["Si", 0.8333, 0.5, 0.4295], ["Si", 0.0, 0.8333, 0.4295], ["Si", 0.0, 0.3333, 0.4295], ["C", 1.0, 0.5, 0.416], ["C", 0.1667, 0.8333, 0.416], ["C", 0.0, 0.0, 0.416], ["C", 0.1667, 0.3333, 0.416], ["C", 0.3333, 0.6667, 0.416], ["C", 0.3333, 0.1667, 0.416], ["C", 0.5, 0.5, 0.416], ["C", 0.6667, 0.8333, 0.416], ["C", 0.5, 1.0, 0.416], ["C", 0.6667, 0.3333, 0.416], ["C", 0.8333, 0.6667, 0.416], ["C", 0.8333, 0.1667, 0.416], ["Si", 1.0, 0.5, 0.375], ["Si", 0.1667, 0.8333, 0.375], ["Si", 0.0, 0.0, 0.375], ["Si", 0.1667, 0.3333, 0.375], ["Si", 0.3333, 0.6667, 0.375], ["Si", 0.3333, 0.1667, 0.375], ["Si", 0.5, 0.5, 0.375], ["Si", 0.6667, 0.8333, 0.375], ["Si", 0.5, 1.0, 0.375], ["Si", 0.6667, 0.3333, 0.375], ["Si", 0.8333, 0.6667, 0.375], ["Si", 0.8333, 0.1667, 0.375], ["C", 0.1667, 0.6667, 0.3614], ["C", 0.3333, 0.0, 0.3614], ["C", 0.1667, 0.1667, 0.3614], ["C", 0.3333, 0.5, 0.3614], ["C", 0.5, 0.8333, 0.3614], ["C", 0.5, 0.3333, 0.3614], ["C", 0.6667, 0.6667, 0.3614], ["C", 0.8333, 0.0, 0.3614], ["C", 0.6667, 0.1667, 0.3614], ["C", 0.8333, 0.5, 0.3614], ["C", 0.0, 0.8333, 0.3614], ["C", 0.0, 0.3333, 0.3614], ["H", 0.1667, 0.6667, 0.3382], ["H", 0.3333, 0.0, 0.3382], ["H", 0.1667, 0.1667, 0.3382], ["H", 0.3333, 0.5, 0.3382], ["H", 0.5, 0.8333, 0.3382], ["H", 0.5, 0.3333, 0.3382], ["H", 0.6667, 0.6667, 0.3382], ["H", 0.8333, 0.0, 0.3382], ["H", 0.6667, 0.1667, 0.3382], ["H", 0.8333, 0.5, 0.3382], ["H", 0.0, 0.8333, 0.3382], ["H", 0.0, 0.3333, 0.3382], ["Si", 0.0002, 0.5051, 0.9998], ["Si", 0.1673, 0.8355, 0.0055], ["Si", 0.0065, 0.0059, 0.0001], ["Si", 0.1684, 0.3358, 0.9998], ["Si", 0.3323, 0.6671, 0.0], ["Si", 0.3359, 0.166, 0.0001], ["Si", 0.5013, 0.5012, 0.9976], ["Si", 0.6712, 0.8375, 0.9988], ["Si", 0.4951, 0.9936, 0.0012], ["Si", 0.6667, 0.3343, 0.0006], ["Si", 0.8371, 0.6711, 0.9988], ["Si", 0.8327, 0.1687, 0.9979], ["C", 0.1674, 0.6674, 0.0148], ["C", 0.3343, 0.0014, 0.0154], ["C", 0.171, 0.1704, 0.014], ["C", 0.3357, 0.502, 0.013], ["C", 0.5015, 0.8311, 0.0139], ["C", 0.5005, 0.3356, 0.0133], ["C", 0.6683, 0.6682, 0.0122], ["C", 0.8367, 0.0041, 0.0128], ["C", 0.665, 0.1649, 0.0132], ["C", 0.8336, 0.5029, 0.0136], ["C", 0.9997, 0.8359, 0.0144], ["C", 0.9996, 0.3357, 0.0127], ["Si", 0.1668, 0.6665, 0.0552], ["Si", 0.3335, 0.0005, 0.0555], ["Si", 0.1675, 0.1676, 0.0544], ["Si", 0.3343, 0.5003, 0.054], ["Si", 0.5007, 0.8326, 0.0544], ["Si", 0.4999, 0.3343, 0.0541], ["Si", 0.6666, 0.6666, 0.0536], ["Si", 0.8338, 0.001, 0.0539], ["Si", 0.6668, 0.1663, 0.0541], ["Si", 0.8332, 0.5005, 0.0543], ["Si", 0.9996, 0.8336, 0.055], ["Si", 0.9995, 0.3333, 0.0538], ["C", 0.1667, 0.5, 0.068], ["C", 0.3333, 0.8333, 0.068], ["C", 0.1667, 1.0, 0.068], ["C", 0.3333, 0.3333, 0.068], ["C", 0.5, 0.6667, 0.068], ["C", 0.5, 0.1667, 0.068], ["C", 0.6667, 0.5, 0.068], ["C", 0.8333, 0.8333, 0.068], ["C", 0.6667, 1.0, 0.068], ["C", 0.8333, 0.3333, 0.068], ["C", 0.0, 0.6667, 0.068], ["C", 0.0, 0.1667, 0.068], ["Si", 0.1667, 0.5, 0.109], ["Si", 0.3333, 0.8333, 0.109], ["Si", 0.1667, 1.0, 0.109], ["Si", 0.3333, 0.3333, 0.109], ["Si", 0.5, 0.6667, 0.109], ["Si", 0.5, 0.1667, 0.109], ["Si", 0.6667, 0.5, 0.109], ["Si", 0.8333, 0.8333, 0.109], ["Si", 0.6667, 1.0, 0.109], ["Si", 0.8333, 0.3333, 0.109], ["Si", 0.0, 0.6667, 0.109], ["Si", 0.0, 0.1667, 0.109], ["C", 0.1667, 0.6667, 0.1226], ["C", 0.3333, 0.0, 0.1226], ["C", 0.1667, 0.1667, 0.1226], ["C", 0.3333, 0.5, 0.1226], ["C", 0.5, 0.8333, 0.1226], ["C", 0.5, 0.3333, 0.1226], ["C", 0.6667, 0.6667, 0.1226], ["C", 0.8333, 0.0, 0.1226], ["C", 0.6667, 0.1667, 0.1226], ["C", 0.8333, 0.5, 0.1226], ["C", 0.0, 0.8333, 0.1226], ["C", 0.0, 0.3333, 0.1226], ["Si", 0.1667, 0.6667, 0.1634], ["Si", 0.3333, 0.0, 0.1634], ["Si", 0.1667, 0.1667, 0.1634], ["Si", 0.3333, 0.5, 0.1634], ["Si", 0.5, 0.8333, 0.1634], ["Si", 0.5, 0.3333, 0.1634], ["Si", 0.6667, 0.6667, 0.1634], ["Si", 0.8333, 0.0, 0.1634], ["Si", 0.6667, 0.1667, 0.1634], ["Si", 0.8333, 0.5, 0.1634], ["Si", 0.0, 0.8333, 0.1634], ["Si", 0.0, 0.3333, 0.1634], ["C", 1.0, 0.5, 0.1769], ["C", 0.1667, 0.8333, 0.1769], ["C", 0.0, 0.0, 0.1769], ["C", 0.1667, 0.3333, 0.1769], ["C", 0.3333, 0.6667, 0.1769], ["C", 0.3333, 0.1667, 0.1769], ["C", 0.5, 0.5, 0.1769], ["C", 0.6667, 0.8333, 0.1769], ["C", 0.5, 1.0, 0.1769], ["C", 0.6667, 0.3333, 0.1769], ["C", 0.8333, 0.6667, 0.1769], ["C", 0.8333, 0.1667, 0.1769], ["Si", 1.0, 0.5, 0.2179], ["Si", 0.1667, 0.8333, 0.2179], ["Si", 0.0, 0.0, 0.2179], ["Si", 0.1667, 0.3333, 0.2179], ["Si", 0.3333, 0.6667, 0.2179], ["Si", 0.3333, 0.1667, 0.2179], ["Si", 0.5, 0.5, 0.2179], ["Si", 0.6667, 0.8333, 0.2179], ["Si", 0.5, 1.0, 0.2179], ["Si", 0.6667, 0.3333, 0.2179], ["Si", 0.8333, 0.6667, 0.2179], ["Si", 0.8333, 0.1667, 0.2179], ["C", 0.1667, 0.6667, 0.2315], ["C", 0.3333, 0.0, 0.2315], ["C", 0.1667, 0.1667, 0.2315], ["C", 0.3333, 0.5, 0.2315], ["C", 0.5, 0.8333, 0.2315], ["C", 0.5, 0.3333, 0.2315], ["C", 0.6667, 0.6667, 0.2315], ["C", 0.8333, 0.0, 0.2315], ["C", 0.6667, 0.1667, 0.2315], ["C", 0.8333, 0.5, 0.2315], ["C", 0.0, 0.8333, 0.2315], ["C", 0.0, 0.3333, 0.2315], ["H", 0.1667, 0.6667, 0.2547], ["H", 0.3333, 0.0, 0.2547], ["H", 0.1667, 0.1667, 0.2547], ["H", 0.3333, 0.5, 0.2547], ["H", 0.5, 0.8333, 0.2547], ["H", 0.5, 0.3333, 0.2547], ["H", 0.6667, 0.6667, 0.2547], ["H", 0.8333, 0.0, 0.2547], ["H", 0.6667, 0.1667, 0.2547], ["H", 0.8333, 0.5, 0.2547], ["H", 0.0, 0.8333, 0.2547], ["H", 0.0, 0.3333, 0.2547], ["O", 0.8264, 0.1737, 0.9625], ["La", 0.9488, 0.7773, 0.8623], ["O", 0.422, 0.8068, 0.6887], ["La", 0.3624, 0.5589, 0.794], ["La", 0.7306, 0.2828, 0.7253], ["O", 0.8027, 0.4415, 0.6892], ["La", 0.9605, 0.9599, 0.7768], ["O", 0.6664, 0.3352, 0.9655], ["O", 0.3848, 0.7811, 0.7864], ["O", 0.3909, 0.8721, 0.9072], ["O", 0.1248, 0.4822, 0.7674], ["O", 0.3064, 0.3121, 0.6898], ["O", 0.4025, 0.5852, 0.7401], ["O", 0.0973, 0.9051, 0.9052], ["O", 0.0941, 0.1659, 0.8052], ["La", 0.7623, 0.3341, 0.8601], ["O", 0.3176, 0.6674, 0.965], ["O", 0.7785, 0.1336, 0.697], ["O", 0.7154, 0.7121, 0.7633], ["La", 0.5985, 0.1383, 0.9338], ["O", 0.1907, 0.9274, 0.767], ["O", 0.3445, 0.3022, 0.7534], ["O", 0.7762, 0.0356, 0.7889], ["O", 0.821, 0.1491, 0.6294], ["O", 0.1856, 0.4602, 0.833], ["Ba", 0.3612, 0.1944, 0.8005], ["O", 0.7022, 0.3295, 0.628], ["O", 0.8244, 0.6445, 0.6275], ["Ba", 0.6072, 0.8659, 0.7459], ["O", 0.1445, 0.4903, 0.6918], ["O", 0.9573, 0.7887, 0.8115], ["O", 0.1649, 0.3348, 0.6322], ["O", 0.6895, 0.6952, 0.9092], ["O", 0.3415, 0.1524, 0.9654], ["La", 0.149, 0.7408, 0.7995], ["La", 0.2609, 0.6427, 0.8682], ["La", 0.5572, 0.4934, 0.7325], ["O", 0.6779, 0.8453, 0.9636], ["O", 0.871, 0.2058, 0.8452], ["La", 0.8937, 0.9365, 0.9259], ["O", 0.4945, 0.7074, 0.8481], ["O", 0.5034, 0.2735, 0.9082], ["O", 0.0274, 0.5435, 0.6286], ["O", 0.1712, 0.3372, 0.9648], ["O", 0.5645, 0.0964, 0.8512], ["La", 0.3753, 0.5473, 0.6654], ["O", 0.4679, 0.9703, 0.9668], ["O", 0.0512, 0.1815, 0.909], ["La", 0.0169, 0.3721, 0.9302], ["O", 0.5017, 0.5006, 0.9618], ["O", 0.3737, 0.188, 0.6283], ["La", 0.5779, 0.3693, 0.6616], ["O", 0.1463, 0.9154, 0.6861], ["La", 0.2906, 0.2691, 0.9304], ["La", 0.1804, 0.7825, 0.9381], ["O", 0.9667, 0.9767, 0.629], ["La", 0.2195, 0.7698, 0.6563], ["La", 0.9635, 0.3078, 0.7994], ["La", 0.9354, 0.3543, 0.6592], ["La", 0.1757, 0.1204, 0.6535], ["Ba", 0.2316, 0.6955, 0.7295], ["O", 0.5136, 0.2195, 0.707], ["La", 0.3512, 0.0347, 0.8747], ["O", 0.5059, 0.4653, 0.8143], ["O", 0.741, 0.545, 0.8612], ["O", 0.8527, 0.6847, 0.9637], ["La", 0.828, 0.7744, 0.6615], ["O", 0.0557, 0.0867, 0.734], ["O", 0.9112, 0.4836, 0.8175], ["O", 0.4993, 0.4957, 0.6292], ["O", 0.3348, 0.4962, 0.901], ["O", 0.1596, 0.8812, 0.6251], ["La", 0.6246, 0.9783, 0.6608], ["La", 0.0806, 0.193, 0.8572], ["La", 0.6776, 0.9575, 0.8358], ["O", 0.6189, 0.6079, 0.686], ["La", 0.5007, 0.4959, 0.8643], ["La", 0.4907, 0.7009, 0.931], ["La", 0.7471, 0.5609, 0.7991], ["O", 0.0237, 0.0088, 0.9655], ["O", 0.4705, 0.9842, 0.6288], ["O", 0.0092, 0.528, 0.965], ["O", 0.3147, 0.2208, 0.8578], ["O", 0.3369, 0.6713, 0.6284], ["O", 0.6681, 0.8218, 0.6309], ["La", 0.1695, 0.3376, 0.7286], ["O", 0.798, 0.3304, 0.9088], ["O", 0.6753, 0.3922, 0.7633], ["La", 0.2689, 0.0771, 0.7242], ["O", 0.0937, 0.5974, 0.9048], ["La", 0.7178, 0.5088, 0.9292], ["O", 0.8773, 0.9462, 0.8612], ["O", 0.1992, 0.8189, 0.847]]}, "structure_after_r2scan": {"lattice_angstrom": [[9.228, 5.328, 0.0], [-9.228, 5.328, 0.0], [0.0, 0.0, 46.22]], "sites_fractional": [["Si", 0.0042, 0.5079, 0.5924], ["Si", 0.166, 0.8422, 0.5908], ["Si", 0.9878, 0.9896, 0.5926], ["Si", 0.163, 0.3305, 0.5955], ["Si", 0.3329, 0.6684, 0.5933], ["Si", 0.342, 0.1701, 0.5922], ["Si", 0.4986, 0.4978, 0.5935], ["Si", 0.6641, 0.8286, 0.594], ["Si", 0.4958, 0.9993, 0.5926], ["Si", 0.6731, 0.3316, 0.5921], ["Si", 0.8311, 0.6608, 0.5921], ["Si", 0.825, 0.1573, 0.5931], ["C", 0.1696, 0.6729, 0.579], ["C", 0.3346, 0.003, 0.5779], ["C", 0.1645, 0.1625, 0.5817], ["C", 0.33, 0.4978, 0.5806], ["C", 0.5002, 0.8329, 0.58], ["C", 0.5054, 0.336, 0.5791], ["C", 0.6649, 0.6643, 0.5798], ["C", 0.8281, 0.9953, 0.5789], ["C", 0.6639, 0.1628, 0.5787], ["C", 0.8353, 0.4992, 0.5784], ["C", 0.9945, 0.8295, 0.5782], ["C", 0.9968, 0.3317, 0.5813], ["Si", 0.1674, 0.6679, 0.5384], ["Si", 0.334, 0.0007, 0.5378], ["Si", 0.1661, 0.1658, 0.5394], ["Si", 0.3324, 0.4994, 0.5392], ["Si", 0.5004, 0.8333, 0.5389], ["Si", 0.5013, 0.334, 0.5385], ["Si", 0.6661, 0.6663, 0.5388], ["Si", 0.8319, 0.9987, 0.5384], ["Si", 0.666, 0.1657, 0.5383], ["Si", 0.8336, 0.4998, 0.5381], ["Si", 0.9985, 0.8324, 0.538], ["Si", 0.9993, 0.3329, 0.5394], ["C", 0.1667, 0.5, 0.5249], ["C", 0.3333, 0.8333, 0.5249], ["C", 0.1667, 1.0, 0.5249], ["C", 0.3333, 0.3333, 0.5249], ["C", 0.5, 0.6667, 0.5249], ["C", 0.5, 0.1667, 0.5249], ["C", 0.6667, 0.5, 0.5249], ["C", 0.8333, 0.8333, 0.5249], ["C", 0.6667, 1.0, 0.5249], ["C", 0.8333, 0.3333, 0.5249], ["C", 0.0, 0.6667, 0.5249], ["C", 0.0, 0.1667, 0.5249], ["Si", 0.1667, 0.5, 0.484], ["Si", 0.3333, 0.8333, 0.484], ["Si", 0.1667, 1.0, 0.484], ["Si", 0.3333, 0.3333, 0.484], ["Si", 0.5, 0.6667, 0.484], ["Si", 0.5, 0.1667, 0.484], ["Si", 0.6667, 0.5, 0.484], ["Si", 0.8333, 0.8333, 0.484], ["Si", 0.6667, 1.0, 0.484], ["Si", 0.8333, 0.3333, 0.484], ["Si", 0.0, 0.6667, 0.484], ["Si", 0.0, 0.1667, 0.484], ["C", 0.1667, 0.6667, 0.4703], ["C", 0.3333, 0.0, 0.4703], ["C", 0.1667, 0.1667, 0.4703], ["C", 0.3333, 0.5, 0.4703], ["C", 0.5, 0.8333, 0.4703], ["C", 0.5, 0.3333, 0.4703], ["C", 0.6667, 0.6667, 0.4703], ["C", 0.8333, 0.0, 0.4703], ["C", 0.6667, 0.1667, 0.4703], ["C", 0.8333, 0.5, 0.4703], ["C", 0.0, 0.8333, 0.4703], ["C", 0.0, 0.3333, 0.4703], ["Si", 0.1667, 0.6667, 0.4295], ["Si", 0.3333, 0.0, 0.4295], ["Si", 0.1667, 0.1667, 0.4295], ["Si", 0.3333, 0.5, 0.4295], ["Si", 0.5, 0.8333, 0.4295], ["Si", 0.5, 0.3333, 0.4295], ["Si", 0.6667, 0.6667, 0.4295], ["Si", 0.8333, 0.0, 0.4295], ["Si", 0.6667, 0.1667, 0.4295], ["Si", 0.8333, 0.5, 0.4295], ["Si", 0.0, 0.8333, 0.4295], ["Si", 0.0, 0.3333, 0.4295], ["C", 1.0, 0.5, 0.416], ["C", 0.1667, 0.8333, 0.416], ["C", 0.0, 0.0, 0.416], ["C", 0.1667, 0.3333, 0.416], ["C", 0.3333, 0.6667, 0.416], ["C", 0.3333, 0.1667, 0.416], ["C", 0.5, 0.5, 0.416], ["C", 0.6667, 0.8333, 0.416], ["C", 0.5, 1.0, 0.416], ["C", 0.6667, 0.3333, 0.416], ["C", 0.8333, 0.6667, 0.416], ["C", 0.8333, 0.1667, 0.416], ["Si", 1.0, 0.5, 0.375], ["Si", 0.1667, 0.8333, 0.375], ["Si", 0.0, 0.0, 0.375], ["Si", 0.1667, 0.3333, 0.375], ["Si", 0.3333, 0.6667, 0.375], ["Si", 0.3333, 0.1667, 0.375], ["Si", 0.5, 0.5, 0.375], ["Si", 0.6667, 0.8333, 0.375], ["Si", 0.5, 1.0, 0.375], ["Si", 0.6667, 0.3333, 0.375], ["Si", 0.8333, 0.6667, 0.375], ["Si", 0.8333, 0.1667, 0.375], ["C", 0.1667, 0.6667, 0.3614], ["C", 0.3333, 0.0, 0.3614], ["C", 0.1667, 0.1667, 0.3614], ["C", 0.3333, 0.5, 0.3614], ["C", 0.5, 0.8333, 0.3614], ["C", 0.5, 0.3333, 0.3614], ["C", 0.6667, 0.6667, 0.3614], ["C", 0.8333, 0.0, 0.3614], ["C", 0.6667, 0.1667, 0.3614], ["C", 0.8333, 0.5, 0.3614], ["C", 0.0, 0.8333, 0.3614], ["C", 0.0, 0.3333, 0.3614], ["H", 0.1667, 0.6667, 0.3382], ["H", 0.3333, 0.0, 0.3382], ["H", 0.1667, 0.1667, 0.3382], ["H", 0.3333, 0.5, 0.3382], ["H", 0.5, 0.8333, 0.3382], ["H", 0.5, 0.3333, 0.3382], ["H", 0.6667, 0.6667, 0.3382], ["H", 0.8333, 0.0, 0.3382], ["H", 0.6667, 0.1667, 0.3382], ["H", 0.8333, 0.5, 0.3382], ["H", 0.0, 0.8333, 0.3382], ["H", 0.0, 0.3333, 0.3382], ["Si", 0.9978, 0.5024, 1.0], ["Si", 0.1673, 0.8353, 0.0102], ["Si", 0.0086, 0.0065, 0.9998], ["Si", 0.1659, 0.3355, 0.9998], ["Si", 0.3337, 0.6667, 0.9992], ["Si", 0.3375, 0.1673, 0.9997], ["Si", 0.5004, 0.5004, 0.9976], ["Si", 0.6696, 0.8349, 0.9982], ["Si", 0.4953, 0.991, 0.0011], ["Si", 0.6661, 0.3339, 0.0009], ["Si", 0.8359, 0.6687, 0.9987], ["Si", 0.83, 0.1657, 0.9976], ["C", 0.1674, 0.6673, 0.0141], ["C", 0.3345, 0.0013, 0.0151], ["C", 0.1718, 0.1709, 0.0136], ["C", 0.3345, 0.5012, 0.0127], ["C", 0.5016, 0.8298, 0.0138], ["C", 0.5004, 0.3354, 0.0134], ["C", 0.668, 0.6672, 0.012], ["C", 0.8367, 0.002, 0.0121], ["C", 0.6636, 0.1637, 0.013], ["C", 0.8331, 0.5019, 0.0137], ["C", 0.9997, 0.835, 0.0141], ["C", 0.9974, 0.334, 0.0127], ["Si", 0.1669, 0.6658, 0.0556], ["Si", 0.3343, 0.0013, 0.056], ["Si", 0.1678, 0.1682, 0.0542], ["Si", 0.3345, 0.5003, 0.0538], ["Si", 0.5011, 0.8321, 0.0543], ["Si", 0.4996, 0.3344, 0.0541], ["Si", 0.6662, 0.6659, 0.0534], ["Si", 0.8338, 0.0009, 0.0535], ["Si", 0.6667, 0.1659, 0.054], ["Si", 0.8325, 0.4999, 0.0543], ["Si", 0.9986, 0.8333, 0.0555], ["Si", 0.9985, 0.3326, 0.0538], ["C", 0.1667, 0.5, 0.068], ["C", 0.3333, 0.8333, 0.068], ["C", 0.1667, 1.0, 0.068], ["C", 0.3333, 0.3333, 0.068], ["C", 0.5, 0.6667, 0.068], ["C", 0.5, 0.1667, 0.068], ["C", 0.6667, 0.5, 0.068], ["C", 0.8333, 0.8333, 0.068], ["C", 0.6667, 1.0, 0.068], ["C", 0.8333, 0.3333, 0.068], ["C", 0.0, 0.6667, 0.068], ["C", 0.0, 0.1667, 0.068], ["Si", 0.1667, 0.5, 0.109], ["Si", 0.3333, 0.8333, 0.109], ["Si", 0.1667, 1.0, 0.109], ["Si", 0.3333, 0.3333, 0.109], ["Si", 0.5, 0.6667, 0.109], ["Si", 0.5, 0.1667, 0.109], ["Si", 0.6667, 0.5, 0.109], ["Si", 0.8333, 0.8333, 0.109], ["Si", 0.6667, 1.0, 0.109], ["Si", 0.8333, 0.3333, 0.109], ["Si", 0.0, 0.6667, 0.109], ["Si", 0.0, 0.1667, 0.109], ["C", 0.1667, 0.6667, 0.1226], ["C", 0.3333, 0.0, 0.1226], ["C", 0.1667, 0.1667, 0.1226], ["C", 0.3333, 0.5, 0.1226], ["C", 0.5, 0.8333, 0.1226], ["C", 0.5, 0.3333, 0.1226], ["C", 0.6667, 0.6667, 0.1226], ["C", 0.8333, 0.0, 0.1226], ["C", 0.6667, 0.1667, 0.1226], ["C", 0.8333, 0.5, 0.1226], ["C", 0.0, 0.8333, 0.1226], ["C", 0.0, 0.3333, 0.1226], ["Si", 0.1667, 0.6667, 0.1634], ["Si", 0.3333, 0.0, 0.1634], ["Si", 0.1667, 0.1667, 0.1634], ["Si", 0.3333, 0.5, 0.1634], ["Si", 0.5, 0.8333, 0.1634], ["Si", 0.5, 0.3333, 0.1634], ["Si", 0.6667, 0.6667, 0.1634], ["Si", 0.8333, 0.0, 0.1634], ["Si", 0.6667, 0.1667, 0.1634], ["Si", 0.8333, 0.5, 0.1634], ["Si", 0.0, 0.8333, 0.1634], ["Si", 0.0, 0.3333, 0.1634], ["C", 1.0, 0.5, 0.1769], ["C", 0.1667, 0.8333, 0.1769], ["C", 0.0, 0.0, 0.1769], ["C", 0.1667, 0.3333, 0.1769], ["C", 0.3333, 0.6667, 0.1769], ["C", 0.3333, 0.1667, 0.1769], ["C", 0.5, 0.5, 0.1769], ["C", 0.6667, 0.8333, 0.1769], ["C", 0.5, 1.0, 0.1769], ["C", 0.6667, 0.3333, 0.1769], ["C", 0.8333, 0.6667, 0.1769], ["C", 0.8333, 0.1667, 0.1769], ["Si", 1.0, 0.5, 0.2179], ["Si", 0.1667, 0.8333, 0.2179], ["Si", 0.0, 0.0, 0.2179], ["Si", 0.1667, 0.3333, 0.2179], ["Si", 0.3333, 0.6667, 0.2179], ["Si", 0.3333, 0.1667, 0.2179], ["Si", 0.5, 0.5, 0.2179], ["Si", 0.6667, 0.8333, 0.2179], ["Si", 0.5, 1.0, 0.2179], ["Si", 0.6667, 0.3333, 0.2179], ["Si", 0.8333, 0.6667, 0.2179], ["Si", 0.8333, 0.1667, 0.2179], ["C", 0.1667, 0.6667, 0.2315], ["C", 0.3333, 0.0, 0.2315], ["C", 0.1667, 0.1667, 0.2315], ["C", 0.3333, 0.5, 0.2315], ["C", 0.5, 0.8333, 0.2315], ["C", 0.5, 0.3333, 0.2315], ["C", 0.6667, 0.6667, 0.2315], ["C", 0.8333, 0.0, 0.2315], ["C", 0.6667, 0.1667, 0.2315], ["C", 0.8333, 0.5, 0.2315], ["C", 0.0, 0.8333, 0.2315], ["C", 0.0, 0.3333, 0.2315], ["H", 0.1667, 0.6667, 0.2547], ["H", 0.3333, 0.0, 0.2547], ["H", 0.1667, 0.1667, 0.2547], ["H", 0.3333, 0.5, 0.2547], ["H", 0.5, 0.8333, 0.2547], ["H", 0.5, 0.3333, 0.2547], ["H", 0.6667, 0.6667, 0.2547], ["H", 0.8333, 0.0, 0.2547], ["H", 0.6667, 0.1667, 0.2547], ["H", 0.8333, 0.5, 0.2547], ["H", 0.0, 0.8333, 0.2547], ["H", 0.0, 0.3333, 0.2547], ["O", 0.8191, 0.1654, 0.9621], ["La", 0.9014, 0.7595, 0.8631], ["O", 0.3843, 0.7858, 0.6906], ["La", 0.2544, 0.4335, 0.7906], ["La", 0.7206, 0.2721, 0.7244], ["O", 0.7848, 0.4291, 0.6888], ["La", 0.9287, 0.958, 0.7787], ["O", 0.667, 0.3377, 0.9657], ["O", 0.282, 0.6681, 0.785], ["O", 0.3639, 0.8636, 0.9073], ["O", 0.9809, 0.3761, 0.7519], ["O", 0.2758, 0.2836, 0.6896], ["O", 0.324, 0.5153, 0.7376], ["O", 0.0716, 0.8891, 0.9052], ["O", 0.0374, 0.1938, 0.799], ["La", 0.7206, 0.319, 0.861], ["O", 0.3173, 0.6661, 0.9642], ["O", 0.771, 0.1332, 0.6936], ["O", 0.6595, 0.6519, 0.7595], ["La", 0.5659, 0.1375, 0.9351], ["O", 0.1747, 0.9114, 0.7687], ["O", 0.29, 0.2508, 0.7554], ["O", 0.7152, 0.9833, 0.7899], ["O", 0.8046, 0.133, 0.6282], ["O", 0.2092, 0.4427, 0.8423], ["Ba", 0.3794, 0.1589, 0.7994], ["O", 0.6961, 0.3305, 0.6272], ["O", 0.8275, 0.6481, 0.6277], ["Ba", 0.5277, 0.7897, 0.7509], ["O", 0.1151, 0.465, 0.6874], ["O", 0.9088, 0.7725, 0.8106], ["O", 0.1589, 0.3244, 0.6313], ["O", 0.7062, 0.7038, 0.908], ["O", 0.3518, 0.1555, 0.9648], ["La", 0.1047, 0.7191, 0.8016], ["La", 0.2438, 0.6429, 0.8687], ["La", 0.494, 0.4401, 0.7308], ["O", 0.6714, 0.8378, 0.9627], ["O", 0.8296, 0.1943, 0.8437], ["La", 0.8861, 0.935, 0.928], ["O", 0.4858, 0.7164, 0.8609], ["O", 0.4752, 0.2636, 0.9044], ["O", 0.0205, 0.5341, 0.6276], ["O", 0.1602, 0.335, 0.9647], ["O", 0.5223, 0.0889, 0.847], ["La", 0.3453, 0.5224, 0.6642], ["O", 0.4627, 0.9626, 0.9669], ["O", 0.0344, 0.1774, 0.9075], ["La", 0.9923, 0.358, 0.9308], ["O", 0.5008, 0.4992, 0.9615], ["O", 0.3666, 0.1851, 0.6277], ["La", 0.561, 0.3552, 0.6609], ["O", 0.1073, 0.888, 0.6855], ["La", 0.2716, 0.2635, 0.9312], ["La", 0.157, 0.7644, 0.9386], ["O", 0.9595, 0.9664, 0.628], ["La", 0.1815, 0.7381, 0.6582], ["La", 0.8474, 0.263, 0.7935], ["La", 0.9063, 0.3351, 0.6566], ["La", 0.1634, 0.0962, 0.6524], ["Ba", 0.1598, 0.633, 0.7295], ["O", 0.49, 0.2131, 0.7097], ["La", 0.3106, 0.021, 0.8754], ["O", 0.4581, 0.4369, 0.81], ["O", 0.6943, 0.5256, 0.8543], ["O", 0.8553, 0.6843, 0.9636], ["La", 0.8043, 0.7596, 0.6624], ["O", 0.006, 0.0348, 0.7326], ["O", 0.8981, 0.4816, 0.8158], ["O", 0.4957, 0.4921, 0.6289], ["O", 0.3258, 0.4832, 0.9047], ["O", 0.1666, 0.8753, 0.6254], ["La", 0.596, 0.9531, 0.6611], ["La", 0.0467, 0.189, 0.8547], ["La", 0.6452, 0.9401, 0.8396], ["O", 0.5842, 0.5798, 0.6863], ["La", 0.4453, 0.4653, 0.8611], ["La", 0.4829, 0.6997, 0.9286], ["La", 0.7049, 0.5377, 0.7981], ["O", 0.0353, 0.0084, 0.9653], ["O", 0.482, 0.9976, 0.628], ["O", 0.0068, 0.5257, 0.9652], ["O", 0.2686, 0.1872, 0.8517], ["O", 0.3324, 0.6757, 0.6289], ["O", 0.6618, 0.8181, 0.6303], ["La", 0.1006, 0.2806, 0.7225], ["O", 0.7731, 0.322, 0.9084], ["O", 0.6475, 0.318, 0.773], ["La", 0.2328, 0.0411, 0.7253], ["O", 0.0773, 0.588, 0.9059], ["La", 0.7032, 0.5097, 0.9305], ["O", 0.8533, 0.9408, 0.8585], ["O", 0.1662, 0.8062, 0.8475]]}, "definitions": "The barrier for holes is the channel's valence edge less the insulator's, and that for electrons is the insulator's conduction edge less the channel's. By our own rule, the glass's valence edge passes over one filled level for every 20 anions, which in oxides usually puts it 0.2 to 0.7 eV under the highest, and with nitrogen can put it further. Its conduction edge passes over up to as many empty levels that are spread over fewer than ten atoms.", "notes_on_the_results": {"caveats": ["Half or more of this design's stacks partly crystallised, so its mean barriers aren't those of a wholly amorphous insulator."]}, "run_times": ["r²SCAN and HSE06 on the channel's crystal (8 atoms): 8 s on 16 vCPUs (Intel Xeon).", "melt, quench and vibrations of the glass with PET-MAD, 6 runs (93 atoms): 1,016 to 1,353 s each on 4 vCPUs (AMD EPYC).", "r²SCAN relaxation of the glass in the DFT code, 6 runs (93 atoms): 208 to 926 s each on 16 vCPUs (Intel Xeon).", "levels of the glass in the DFT code, once with HSE06 and twice with dielectric-dependent PBE0, 6 runs (93 atoms): 450 to 1,566 s each on 16 vCPUs (Intel Xeon).", "melt and quench of the insulator on the channel with PET-MAD, 10 runs (261 atoms): 1,028 to 2,006 s each on 16 vCPUs (AMD EPYC).", "r²SCAN relaxation of the stack in the DFT code, 10 runs (357 atoms): 230 to 649 s each on 16 vCPUs (Intel Xeon)."]}